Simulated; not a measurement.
{"formula": "TaH", "space_group": "Cccm", "property": "optical response and colour of a metal", "method": {"name": "r²SCAN", "program": "dft", "known_error": "In our tests on 21 metals, its reflectance near 633 nm missed the measured one by 4 percentage points in the median, but by 19 to 28 in copper, TiN and AuAl₂, and in an earlier test by 38 in VN."}, "notes": ["The spectrum is that of independent particles, without local fields or spin–orbit coupling. The free electrons' damping isn't calculated, but taken as 0.1 eV. The transitions between bands are smeared by 0.1 eV, and their lifetimes, which would smooth peaks and dips, are left out.", "A reflectance is a flat surface's at normal incidence, and the colour is that of its mirror reflection in daylight. They and ε are means over polarisations. The film is free-standing and has that mean ε, and the sunlight is AM1.5G. The sphere is far smaller than the wavelength, and a value for a range is a mean over photon energy.", "The lowest plasmon is taken as the first energy at which ε₁ rises through zero with an ε₂ under 2, or under 5 if that zero is sharp. The strongest peak of energy loss can lie far higher. Over 8 eV ε₁ often grazes zero, so the plasmon can be many eV wide, and another zero could have counted. Its energy hasn't been tested against measurement."], "values": {"unscreened_plasma_energy_of_free_electrons_eV": 5.83, "least_unscreened_plasma_energy_over_polarisations_eV": 5.28, "polarisation_of_plasmon_and_onset": "along b", "lowest_plasmon_eV": 22.47, "interband_onset_eV": null, "reflectance_percent": {"450 nm": 49, "550 nm": 51, "633 nm": 53, "650 nm": 54}, "permittivity_at_633_nm": {"ε1": -0.68, "ε2": 19}, "interband_ε2": {"0.5 eV": 29, "0.75 eV": 34, "1 eV": 35, "1.25 eV": 27, "1.5 eV": 23, "2 eV": 18, "3 eV": 15, "5 eV": 13}, "plasmonic_quality_−ε1/ε2_at_633_nm": 0.04, "colour_CIELAB": {"L*": 77, "a*": 1, "b*": 2, "C*": 2}, "sunlight_absorbed_by_an_opaque_piece_percent": 40, "daylight_through_a_10_nm_film_percent": 25, "width_of_hyperbolic_range_eV": 0.0, "absorption_of_a_small_sphere_in_water_um2_per_um3": {"400 to 700 nm": 15, "700 to 1350 nm": 5.4}, "mean_interband_ε2_from_800_to_2500_nm": 30}, "structure": {"cell": {"a": 3.509, "b": 4.793, "c": 4.851}, "sites": [["Ta", "4e", 0.25, 0.25, 0], ["H", "4a", 0, 0, 0.25]], "relaxed_in": "r²SCAN", "starting_structure": "a calculated one from the Materials Cloud three-dimensional crystals database, as copied in the data set Massive Atomic Diversity"}, "ground_state": {"method": "r²SCAN", "program": "dft", "energy_above_hull_meV_per_atom": 0, "magnetic_order": "none"}, "notes_on_the_results": {"notes": ["The free electrons' plasma energy is 5.83 eV (5.3 along a, 6.1 along b and 6.0 along c). The plasmon is given for light polarised along b, where the crystal conducts best. That polarisation's ε₁ first rises through zero at 2.68 eV, but with an ε₂ of 16 that is too damped to count as a plasmon. The lowest zero that is sharp, or has little loss, is the plasmon at 22.47 eV.", "Up to 8 eV, the mean ε₂ of the transitions between bands has a local peak of 37 at 0.9 eV. For light polarised along b, the ε₂ of the transitions between bands is already over 1 at 0.3 eV, the lowest energy that is looked at, so no onset is given. A clear window, in which it stays under 1 just above the plasmon, is looked for only where the plasmon lies under 5 eV.", "At 633 nm, by axis, ε is 0.74 + 18i along a, −1.9 + 20i along b and −0.88 + 19i along c. Depending on the polarisation, it reflects 51% along a, 55% along b and 53% along c, a contrast of 4 points.", "The absorption of a small sphere of it in water has no strong, clear peak between 0.5 and 5 eV, but rises to 41 μm² per μm³ by 5 eV. The sphere's plasmon needs ε₁ near −3.5 and a small ε₂.", "From 1.90 eV to 2.67 eV, ε₁ is negative for one polarisation and positive for another, and that is the widest of several such stretches. But to count as hyperbolic it has to be larger in size than ε₂ in both, and no such range is 0.05 eV wide. Within that stretch it comes nearest at 2.02 eV, where ε is 1.3 + 18i along a, −1.5 + 20i along b and −0.36 + 18i along c."]}, "run_times": {"this_property": ["r²SCAN single point with independent-particle optics (4 atoms, 1,440 k-points, 25 empty bands): 4.5 min on 4 vCPUs (AMD EPYC)."]}}